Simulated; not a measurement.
{"formula": "Mg2Pt3Sn2", "space_group": "R3m", "property": "Mössbauer parameters", "of": {"nucleus": "119Sn"}, "method": {"name": "r²SCAN", "program": "dft", "known_error": "In our tests its isomer shifts missed 27 measured ones by 0.12 mm/s on average, and its splittings were typically a quarter off, and too large for tin(II)."}, "notes": ["The parameters are for atoms at rest. Velocities are for the γ ray of 23.87 keV. The splitting has the sign of eQVzz, for the excited level's tabulated quadrupole moment Q of −132 mb (Stone, IAEA, INDC(NDS)-0833, 2021). A site's number counts its element's sites in the structure's order.", "The isomer shift is against CaSnO₃ or SnO₂, from the density at the nucleus by a straight line that is fitted to the measured shifts of 27 sites. How well it ranks similar crystals hasn't been tested.", "Spin–orbit coupling is left out, which can move the gradients at and beside Pt and Sn. In our tests it moved some heavy elements' by next to nothing, and Bi's in Bi₂Se₃ by over half."], "values": {"sites": {"Sn1": {"isomer_shift_mm_per_s": 1.39, "quadrupole_splitting_mm_per_s": -0.47, "Vzz_1e21_V_per_m2": 5.64, "asymmetry": 0, "Vzz_axis": "along c (towards a neighbouring Pt)"}, "Sn2": {"isomer_shift_mm_per_s": 1.61, "quadrupole_splitting_mm_per_s": 0.62, "Vzz_1e21_V_per_m2": -7.44, "asymmetry": 0, "Vzz_axis": "along c (towards a neighbouring Pt)"}}, "mean_isomer_shift_mm_per_s": 1.5}, "structure": {"cell": {"a": 4.511, "c": 22.011}, "sites": [["Mg", "3a", 0, 0, 0], ["Mg", "3a", 0, 0, 0.4924], ["Pt", "3a", 0, 0, 0.1224], ["Pt", "3a", 0, 0, 0.6214], ["Pt", "3a", 0, 0, 0.8707], ["Sn", "3a", 0, 0, 0.2496], ["Sn", "3a", 0, 0, 0.7438]], "relaxed_in": "r²SCAN", "starting_structure": "a calculated one from the Open Quantum Materials Database"}, "ground_state": {"method": "r²SCAN", "program": "dft", "energy_above_hull_meV_per_atom": 42, "magnetic_order": "none"}, "notes_on_the_results": {"notes": ["By Löwdin's projections, Sn1's valence shell holds 1.50 s and 3.18 p electrons, of which the p orbital along the axis of Vzz holds 1.01 electrons, and the two across it 1.08 each on average; Sn2's valence shell holds 1.57 s and 3.15 p electrons, of which the p orbital along the axis of Vzz holds 1.10 electrons, and the two across it 1.03 each on average. These counts move charge from anions to cations, so they compare only between sites with like neighbours, and to about 0.03 electron. In our tests an imbalance of under 0.2 electron followed the gradient poorly. In a few test crystals an s electron was worth about +3.6 mm/s of shift, and a p electron −0.4."]}, "run_times": {"this_property": ["r²SCAN single point with electric field gradients (7 atoms, 2,916 k-points): 17 s on 16 vCPUs (AMD EPYC).", "r²SCAN single point with electric field gradients (7 atoms, 1,372 k-points): 28 s on 4 vCPUs (AMD EPYC).", "r²SCAN single point (7 atoms, 864 k-points): 22 s on 4 vCPUs (AMD EPYC).", "Together these used 7.9 vCPU-minutes."]}}